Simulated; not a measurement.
{"material": "amorphous Y₀.₆Ga₀.₄O₁.₅ on monolayer MoTe₂", "family": "amorphous insulators on monolayer channels", "design": {"channel": "MoTe2", "host": "Y", "guest": "Ga", "share": 0.4, "nitrogen": 0}, "what": "one cell of amorphous Y₀.₆Ga₀.₄O₁.₅", "formula": "Ga17Y25O63", "method": "Quenched from the melt with the learned potential PET-MAD, which also gave the vibrations, and relaxed with its cell in r²SCAN (our DFT code). The gap with vibrations is from one snapshot, so its difference from the gap at rest is noisy. A gap is at Γ. It passes over one filled level for every 20 anions, and up to as many empty ones that are spread over fewer than ten atoms. The optical permittivity is from r²SCAN in VASP.", "check_against_measurements": {"summary": "This method failed its check, against 20 barriers for holes by photoemission on MoS₂ and WS₂ of one or more layers. A change of insulator was 1.31 eV off (root mean square), where 0.5 was allowed and predicting no change gives 1.28. The values were 1.0 eV off, and the worst, one each of TiO₂ and ZnO, 2.5 eV. Three changes of channel on silica were 0.95 eV off, against 0.57. Six conduction edges by internal photoemission were from 0.4 eV too low to 1.4 eV too high. These figures are from before hydrogen was tethered to the anions in the melt. The channel's gap, which the barrier for electrons subtracts, is unchecked, as are the density, the permittivity and the bonds.", "properties": {}}, "caveats": ["By our own rule, a cell is partly crystallised if its cations' strongest Bragg peak is over half a perfect crystal's. Glassy ones have 0.15 to 0.4 of it, and some lie between.", "The hybrid's gaps of these glasses can miss those of real films by about 2 eV either way. Silica's is 9.9 eV against a measured 8.9 (Afanas'ev and Stesmans, 2000)."], "quench_ps": 14.1, "partly_crystallised": false, "density_g_cm3": 5.128, "optical_permittivity_zz": 3.688, "gap_ev": {"r2scan": 3.68, "hse06": 4.733, "dielectric_dependent_pbe0": 5.669, "dielectric_dependent_pbe0_with_vibrations": 5.493}, "cations": {"Ga": {"anions_around": 4.412, "median_bond_angstrom": 1.864}, "Y": {"anions_around": 6.48, "median_bond_angstrom": 2.301}}, "largest_force_left_ev_angstrom": 0.023, "structure_from_learned_potential": {"lattice_angstrom": [[11.292, 0.0, 0.0], [0.0, 11.292, 0.0], [0.0, 0.0, 11.292]], "sites_fractional": [["O", 0.8411, 0.9142, 0.791], ["Y", 0.2267, 0.6057, 0.4357], ["O", 0.1063, 0.7316, 0.1176], ["O", 0.6486, 0.5469, 0.8595], ["O", 0.2083, 0.6134, 0.7335], ["O", 0.8434, 0.6763, 0.6514], ["Ga", 0.2715, 0.7596, 0.7787], ["Ga", 0.6483, 0.6704, 0.4254], ["Y", 0.7623, 0.4075, 0.9564], ["Ga", 0.1049, 0.0851, 0.273], ["Ga", 0.4239, 0.3916, 0.5839], ["Ga", 0.4441, 0.6436, 0.6005], ["Y", 0.0308, 0.9463, 0.7577], ["O", 0.1953, 0.02, 0.8556], ["O", 0.0824, 0.0417, 0.4286], ["O", 0.9295, 0.2804, 0.9348], ["Ga", 0.0754, 0.8197, 0.2502], ["O", 0.7, 0.3223, 0.3871], ["O", 0.7985, 0.8052, 0.0592], ["Y", 0.4111, 0.443, 0.2944], ["O", 0.7518, 0.0612, 0.1474], ["O", 0.4254, 0.2779, 0.4401], ["Y", 0.6065, 0.1956, 0.0857], ["Ga", 0.4869, 0.49, 0.8888], ["O", 0.1284, 0.7763, 0.3971], ["O", 0.7505, 0.3156, 0.1373], ["O", 0.6529, 0.8837, 0.6159], ["O", 0.4516, 0.9962, 0.7783], ["O", 0.2078, 0.4219, 0.3746], ["Y", 0.0071, 0.5944, 0.7299], ["Y", 0.575, 0.1985, 0.7716], ["Ga", 0.0095, 0.1659, 0.0241], ["O", 0.933, 0.4072, 0.318], ["Y", 0.4635, 0.9417, 0.9765], ["O", 0.0482, 0.5717, 0.5182], ["O", 0.5919, 0.0944, 0.3554], ["O", 0.1808, 0.8459, 0.6739], ["O", 0.7712, 0.5629, 0.0893], ["Ga", 0.7979, 0.8282, 0.6674], ["O", 0.2882, 0.4212, 0.1457], ["Y", 0.3444, 0.2808, 0.0127], ["O", 0.5498, 0.3372, 0.9447], ["Y", 0.9321, 0.2838, 0.7161], ["Y", 0.1138, 0.3649, 0.2158], ["O", 0.2214, 0.1948, 0.292], ["Y", 0.1397, 0.8915, 0.997], ["O", 0.1426, 0.2643, 0.0231], ["Ga", 0.6524, 0.9951, 0.4811], ["O", 0.4648, 0.5935, 0.0177], ["O", 0.7464, 0.3147, 0.7784], ["Ga", 0.9425, 0.0362, 0.5153], ["O", 0.963, 0.1016, 0.662], ["O", 0.6303, 0.8347, 0.3862], ["Y", 0.9396, 0.7232, 0.46], ["O", 0.9152, 0.5218, 0.8865], ["O", 0.3188, 0.6373, 0.2554], ["O", 0.6052, 0.6343, 0.5752], ["O", 0.3998, 0.5227, 0.4899], ["O", 0.3544, 0.9459, 0.34], ["O", 0.4284, 0.7526, 0.7228], ["Ga", 0.9673, 0.4297, 0.4775], ["O", 0.3798, 0.2148, 0.8221], ["O", 0.4772, 0.2911, 0.1927], ["O", 0.6268, 0.087, 0.9264], ["O", 0.5705, 0.5904, 0.3027], ["O", 0.4366, 0.5074, 0.7235], ["Y", 0.7463, 0.4759, 0.2647], ["Y", 0.4451, 0.7816, 0.296], ["Y", 0.7017, 0.4937, 0.6758], ["Y", 0.7782, 0.9679, 0.9549], ["O", 0.5512, 0.8381, 0.1317], ["O", 0.0226, 0.2844, 0.5245], ["Ga", 0.5901, 0.2385, 0.4743], ["Y", 0.7439, 0.8887, 0.2301], ["O", 0.2692, 0.0844, 0.5974], ["Ga", 0.5423, 0.8685, 0.7359], ["O", 0.1343, 0.9575, 0.1823], ["Ga", 0.0502, 0.3997, 0.9425], ["O", 0.9922, 0.1779, 0.1938], ["O", 0.9319, 0.8809, 0.5731], ["O", 0.0722, 0.5015, 0.0676], ["Ga", 0.2569, 0.4569, 0.7605], ["Y", 0.4092, 0.1234, 0.2855], ["O", 0.0917, 0.405, 0.7841], ["Y", 0.2061, 0.2437, 0.4934], ["O", 0.7968, 0.6155, 0.3946], ["O", 0.81, 0.0394, 0.4201], ["O", 0.6119, 0.8396, 0.8828], ["O", 0.8798, 0.445, 0.6191], ["O", 0.3664, 0.7478, 0.4887], ["O", 0.5755, 0.3456, 0.6134], ["Y", 0.9408, 0.6596, 0.0276], ["O", 0.3112, 0.4514, 0.9133], ["O", 0.0346, 0.7648, 0.8781], ["O", 0.9176, 0.8218, 0.2873], ["Y", 0.6323, 0.6887, 0.0116], ["Y", 0.2461, 0.9114, 0.5003], ["Ga", 0.3083, 0.0847, 0.7557], ["O", 0.2737, 0.3569, 0.6337], ["O", 0.4211, 0.0928, 0.0861], ["O", 0.3034, 0.7985, 0.9394], ["Y", 0.8122, 0.1958, 0.2864], ["O", 0.978, 0.0201, 0.9652], ["O", 0.6167, 0.1183, 0.5866], ["Y", 0.2706, 0.5968, 0.0664]]}, "structure_after_r2scan": {"lattice_angstrom": [[11.333, -0.172, 0.039], [-0.172, 11.222, -0.038], [0.039, -0.038, 11.246]], "sites_fractional": [["O", 0.8457, 0.904, 0.7953], ["Y", 0.2273, 0.6055, 0.4385], ["O", 0.1078, 0.7303, 0.1176], ["O", 0.6494, 0.5484, 0.8582], ["O", 0.2105, 0.6101, 0.7299], ["O", 0.8451, 0.6738, 0.651], ["Ga", 0.2703, 0.7597, 0.7772], ["Ga", 0.6473, 0.6732, 0.4259], ["Y", 0.7599, 0.4077, 0.9563], ["Ga", 0.1034, 0.0856, 0.2728], ["Ga", 0.4221, 0.3894, 0.5851], ["Ga", 0.445, 0.6435, 0.6025], ["Y", 0.0321, 0.9455, 0.7566], ["O", 0.1975, 0.0161, 0.8533], ["O", 0.0845, 0.0425, 0.4298], ["O", 0.9258, 0.277, 0.9373], ["Ga", 0.0788, 0.8195, 0.2505], ["O", 0.701, 0.3265, 0.3908], ["O", 0.8002, 0.8077, 0.0597], ["Y", 0.409, 0.4447, 0.2951], ["O", 0.7546, 0.0631, 0.1476], ["O", 0.424, 0.2773, 0.4402], ["Y", 0.6058, 0.1928, 0.0898], ["Ga", 0.4869, 0.4901, 0.8881], ["O", 0.1307, 0.7748, 0.3965], ["O", 0.7497, 0.3171, 0.1387], ["O", 0.6575, 0.8873, 0.6172], ["O", 0.4537, 0.9979, 0.7772], ["O", 0.2046, 0.4208, 0.3766], ["Y", 0.0094, 0.5954, 0.7303], ["Y", 0.5732, 0.1994, 0.7736], ["Ga", 0.0075, 0.1641, 0.0245], ["O", 0.9298, 0.408, 0.3149], ["Y", 0.4642, 0.9385, 0.9776], ["O", 0.0473, 0.571, 0.5165], ["O", 0.5919, 0.0983, 0.3533], ["O", 0.177, 0.8395, 0.6714], ["O", 0.7693, 0.5643, 0.0888], ["Ga", 0.7979, 0.8257, 0.6668], ["O", 0.2876, 0.4211, 0.1461], ["Y", 0.3453, 0.2801, 0.0148], ["O", 0.549, 0.338, 0.9461], ["Y", 0.9279, 0.2833, 0.7168], ["Y", 0.113, 0.3646, 0.2156], ["O", 0.2224, 0.1966, 0.2903], ["Y", 0.1407, 0.8913, 0.9961], ["O", 0.1412, 0.2643, 0.0206], ["Ga", 0.6532, 0.9979, 0.4795], ["O", 0.4649, 0.5946, 0.0174], ["O", 0.7448, 0.3154, 0.778], ["Ga", 0.943, 0.0404, 0.515], ["O", 0.9632, 0.1016, 0.6656], ["O", 0.6315, 0.8377, 0.3862], ["Y", 0.9416, 0.7226, 0.4606], ["O", 0.9147, 0.5207, 0.8859], ["O", 0.3187, 0.6374, 0.2566], ["O", 0.6058, 0.6359, 0.5768], ["O", 0.398, 0.5217, 0.4921], ["O", 0.355, 0.9452, 0.3388], ["O", 0.4275, 0.7549, 0.7233], ["Ga", 0.9657, 0.4269, 0.4752], ["O", 0.3804, 0.2158, 0.8232], ["O", 0.4768, 0.2936, 0.1926], ["O", 0.6281, 0.0883, 0.9275], ["O", 0.5697, 0.5908, 0.3027], ["O", 0.4351, 0.507, 0.7243], ["Y", 0.7427, 0.4779, 0.2646], ["Y", 0.4471, 0.7838, 0.2962], ["Y", 0.705, 0.4955, 0.6745], ["Y", 0.778, 0.9697, 0.9543], ["O", 0.5523, 0.8399, 0.1308], ["O", 0.0143, 0.2776, 0.5154], ["Ga", 0.5877, 0.2397, 0.4744], ["Y", 0.7511, 0.8911, 0.2317], ["O", 0.2693, 0.0833, 0.5968], ["Ga", 0.5446, 0.8714, 0.7354], ["O", 0.1359, 0.9593, 0.1814], ["Ga", 0.0501, 0.3965, 0.9427], ["O", 0.9928, 0.1778, 0.1955], ["O", 0.9293, 0.8831, 0.5703], ["O", 0.0723, 0.5007, 0.0669], ["Ga", 0.2563, 0.4543, 0.761], ["Y", 0.4069, 0.1252, 0.2865], ["O", 0.0895, 0.4041, 0.7834], ["Y", 0.2006, 0.2405, 0.493], ["O", 0.7943, 0.6196, 0.3943], ["O", 0.8112, 0.0435, 0.419], ["O", 0.6123, 0.841, 0.8821], ["O", 0.8807, 0.4422, 0.6184], ["O", 0.3695, 0.7495, 0.4903], ["O", 0.5727, 0.3465, 0.6146], ["Y", 0.9413, 0.6591, 0.0276], ["O", 0.31, 0.4499, 0.914], ["O", 0.0381, 0.761, 0.8772], ["O", 0.9213, 0.8225, 0.2881], ["Y", 0.6342, 0.6901, 0.0115], ["Y", 0.2482, 0.91, 0.4997], ["Ga", 0.311, 0.0837, 0.7545], ["O", 0.2709, 0.3518, 0.6346], ["O", 0.4194, 0.0909, 0.0862], ["O", 0.3026, 0.7974, 0.9392], ["Y", 0.8143, 0.2031, 0.2882], ["O", 0.9801, 0.0167, 0.964], ["O", 0.6141, 0.1189, 0.5857], ["Y", 0.2711, 0.5969, 0.0662]]}, "run_times": ["r²SCAN and HSE06 on the channel in our DFT code, 2 runs (3 to 12 atoms): 17 to 235 s each on 16 vCPUs (AMD EPYC, Intel Xeon).", "melt, quench and vibrations of the glass with PET-MAD, 6 runs (105 atoms): 2,072 to 2,583 s each on 4 vCPUs (AMD EPYC).", "r²SCAN relaxation of the glass in our DFT code, 6 runs (105 atoms): 153 to 570 s each on 16 vCPUs (AMD EPYC, Intel Xeon).", "levels of the glass in our DFT code, once with HSE06 and twice with dielectric-dependent PBE0, 6 runs (105 atoms): 259 to 563 s each on 16 vCPUs (AMD EPYC, Intel Xeon).", "melt and quench of the film with PET-MAD, 16 runs (157 atoms): 2,466 to 3,402 s each on 4 vCPUs (AMD EPYC).", "relaxation of the sheet on the film with PET-MAD and D3, 16 runs (193 atoms): 459 to 888 s each on 4 vCPUs (AMD EPYC, Intel Xeon).", "r²SCAN+rVV10 relaxation of the stack in our DFT code, 15 runs (193 atoms): 101 to 223 s each on 16 vCPUs (AMD EPYC, Intel Xeon).", "r²SCAN+rVV10 relaxation of the stack in our DFT code, with no result as it stopped with an error, 2 runs: 400 to 484 s each on 16 vCPUs (AMD EPYC)."]}